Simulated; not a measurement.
{"step": "Co(EtCp)* → Co(cyclo[C(CHCH3)CHCHCHCH])* + H*", "abbreviations": {"EtCp": "ethylcyclopentadienyl, C7H9"}, "face": "CoAl(110)", "about": "Part of a network of reactions for the thermal atomic layer deposition of CoAl on itself. The slab was cut from the crystal at rev-vdW-DF2's lattice (a = 2.839 Å), and is 6.2 Å thick, with its lowest 50% of atoms held and Al and Co outermost. It's the face that NiAl and RhAl have lowest in rev-vdW-DF2, and its surface energy is 5% above that of CoAl's own lowest, (210), at the middle of the film's range of chemical potentials. In rev-vdW-DF2's tests of this slab with Cl, CO and an adatom, a finer k-mesh than the energies' moved an energy of adsorption by up to 0.02 eV (0.8%), a wider cell (where the site was the same) by 0.006 eV (0.3%), and more held layers by 0.04 eV (1.9%), where the percentages are of those energies' mean size. The clean slab has no moment in rev-vdW-DF2, but r²SCAN+rVV10 has a magnetic state that is 41 meV an atom lower, which isn't used.", "method": "Plane-wave PAW DFT in our DFT code. rev-vdW-DF2 made the structures and vibrations, from starts that learned potentials proposed, and r²SCAN+rVV10, optB88-vdW and RPBE are single points on those structures. optB88-vdW is close kin to rev-vdW-DF2, so their agreement shows little, and RPBE has no dispersion, so it binds large fragments too weakly. A star marks what is adsorbed. Each fragment is alone in its cell on a clean face, where a film that grows is crowded and rough. Energies are electronic, with no zero-point energy unless they say so. The slab is Al32Co32, with its lowest 32 atoms held, in a cell of 0.91 nm² by 25 Å, with a dipole correction. Its k-mesh is 2×2 shifted for structures and 3×3 shifted for energies, which are extrapolated from a Gaussian smearing of 0.2 eV. Each energy had a search for lower electronic states. rev-vdW-DF2's also tested for a magnet, and the other methods have spin only where it found one. Wavenumbers are with the slab held still, so by the reduced mass the stretch of a bond to one of its atoms is too low, by up to about half where that atom is much the lighter. Reactants and products are each at their lowest found, and apart, from runs that aren't among those timed here. Atoms count as bonded within 1.22 times the sum of their covalent radii plus 0.1 Å, and hollows of different stacking aren't told apart.", "search": "The learned potential PET-MAD began 18 scans and 40 guesses with the bonds half made, and refined the lowest, which it also tried at 24 other places. Another learned potential climbed from 32 copies of the lowest tops. DFT tried 3 of the lowest paths, and a lower one may exist. Moves between sites and conformers are taken to be faster than the step. One calculator jumped between all these structures, which is the likely cause of any warning on its trajectory's energy.", "known_errors": ["Against 15 barriers of small molecules on Ru, Rh, Ir and NiAl, derived from measurements (three are those of functionals that match molecular beams, one of them RPBE), the mean absolute error was 0.41 eV (46% of the mean size) in rev-vdW-DF2, 0.50 (55%) in r²SCAN+rVV10, 0.35 (39%) in optB88-vdW and 0.16 (18%) in RPBE. On average rev-vdW-DF2 put the 7 from the gas 0.56 eV (77%) too low, the 5 splittings on the surface 0.29 eV (31%) too low and the 3 recombinations 0.28 eV (22%) too high. In rev-vdW-DF2, 29 differences between them of over 0.2 eV (0.87 on average) were 58% off, and 86% had the right sign. So rev-vdW-DF2 missed our pass mark (0.2 eV and 25%, with differences under 50% off and 85% right in sign). RPBE met it. Trends between faces are barely tested. No measured case had a halogen, a precursor or a large ligand, or was on Mo or a silicide.", "In all 26 whole reactions that were checked against tabulated enthalpies (of metal halides, carbonyls and RuO₄), all four methods put the way from the gaseous precursor to the film too far uphill, by a mean 1.6 to 1.9 eV a molecule (47% to 57% of the mean size). Their spread doesn't show this error, and how it's shared among the steps is unknown.", "A random 162 steps were searched again on PET-MAD alone, about three times as hard and from another seed. In rev-vdW-DF2 its top was over 0.1 eV lower (about 14% of a typical barrier) in 24, and that much higher in 11. Only 10 of the lower ones were converged saddles that lead to the products, and those were at most 0.5 eV lower.", "As a test of the program alone, VASP made r²SCAN+rVV10 single points on the same structures for 1099 steps of smaller fragments without spin. Its barriers differed from our DFT code's by a mean 0.004 eV (0.6% of their mean size), and by at most 0.03."], "outcome": "The top is a saddle that was converged on DFT's forces, with a negative curvature along its mode. DFT relaxations from its two sides gave the structures before and after it. Those could stop at 0.05 eV/Å, so either may be a shelf and no true minimum.", "top_above_the_reactants_eV": {"rev-vdW-DF2": 0.68, "r²SCAN+rVV10": 0.74, "optB88-vdW": 0.72, "RPBE": 0.89, "range": "0.21 eV, 28% of their mean size (0.06 eV without RPBE)"}, "reaction_energy_eV": {"rev-vdW-DF2": -0.25, "optB88-vdW": 0.0, "RPBE": 0.31, "signs": "differ, but only by RPBE's"}, "rates": {"about": "By transition-state theory, at kT/h over the highest in free energy of the top and the two sides, with no tunnelling, diffusion or count of equivalent paths. Where two fragments meet, a constant is per site, and is to be multiplied by both coverages. The adsorbate's atoms vibrate harmonically on a rigid slab, with imaginary modes and those under 50 cm⁻¹ raised to that, which understates the entropy of what is loosely bound.", "°C": [200, 300, 400], "forward": {"rev-vdW-DF2_zero_point_change_to_the_top_eV": -0.2, "rev-vdW-DF2_prefactor_over_the_top_at_300_°C_per_s": "2.5e+12", "log10_rate_constant_per_s": {"rev-vdW-DF2": [7.2, 8.2, 8.9], "r²SCAN+rVV10": [6.5, 7.6, 8.4], "optB88-vdW": [6.8, 7.8, 8.6], "RPBE": [5.0, 6.3, 7.3], "range": [2.2, 1.9, 1.6], "range_without_RPBE": [0.7, 0.6, 0.5]}}, "backward": {"rev-vdW-DF2_zero_point_change_to_the_top_eV": 0.01, "rev-vdW-DF2_prefactor_over_the_top_at_300_°C_per_s": "4.4e+13", "log10_rate_constant_per_s": {"rev-vdW-DF2": [3.7, 5.5, 6.7], "r²SCAN+rVV10": [0.7, 3.0, 4.6], "optB88-vdW": [5.8, 7.2, 8.2], "RPBE": [7.3, 8.5, 9.3], "range": [6.6, 5.5, 4.7], "range_without_RPBE": [5.1, 4.2, 3.6]}}}, "in_rev-vdW-DF2": {"apart": {"Co(EtCp)*": "Co to 2 Al and 2 Co", "Co(cyclo[C(CHCH3)CHCHCHCH])*": "Co to 2 Al and 2 Co; C to 1 Al; C to 1 Co (×2); C to 1 Al and 1 Co (×2)", "H*": "H to 2 Co"}, "along_the_path": {"before": {"eV_against_the_top_on_the_structures_mesh": -0.68, "parting_C6–H8_Å": 1.11, "bonded": "Co to 2 Al and 2 Co"}, "top": {"eV_against_the_top_on_the_structures_mesh": 0.0, "parting_C6–H8_Å": 1.75, "bonded": "Co to 2 Al and 2 Co; H to 1 Co"}, "after": {"eV_against_the_top_on_the_structures_mesh": -0.21, "parting_C6–H8_Å": 2.76, "bonded": "Co to 2 Al and 2 Co; H to 1 Co"}}, "at_the_top": {"bonds_to_the_slab_Å": {"Co1–Co(s)": [2.25, 2.29], "Co1–Al(s)": [2.52, 2.61], "H8–Co(s)": [1.63]}, "own_bonds_Å": {"C2–C6": 1.5, "Co1–C9": 2.25, "C6–C9": 1.41, "Co1–C10": 2.1, "C9–C10": 1.46, "Co1–C12": 2.06, "C10–C12": 1.42, "Co1–C14": 2.08, "C12–C14": 1.44, "Co1–C16": 2.15, "C9–C16": 1.45, "C14–C16": 1.42}, "bader_charge_e": -0.58, "bader_charges_e": {"Co1": -0.14, "C2": 0.03, "C6": -0.03, "C9": -0.06, "C10": -0.12, "C12": -0.1, "C14": -0.1, "C16": -0.11}, "work_function_eV": {"clean": 5.0, "with_it": 4.15}, "d_band_centre_of_the_bonded_atoms_when_clean_eV": -0.72, "moment_of_the_cell_μB": 2.17, "largest_move_of_a_slab_atom_Å": 0.09, "wavenumbers_cm-1": "437i 58 66 77 113 146 154 170 191 221 287 327 354 421 449 558 594 619 665 786 793 811 831 851 877 887 938 997 1021 1038 1043 1073 1125 1186 1250 1303 1339 1356 1372 1402 1421 1427 1493 2884 2937 3007 3065 3126 3131 3139 3146", "structure_Å": "Co1 0.00 0.00 1.59; C2 3.26 -2.30 3.30; H3 3.73 -1.51 2.67; H4 3.80 -3.24 3.10; H5 3.43 -2.02 4.36; C6 1.80 -2.43 3.01; H7 1.35 -3.42 3.12; H8 1.93 -2.78 1.29; C9 0.93 -1.33 3.15; C10 1.29 0.07 3.25; H11 2.31 0.46 3.23; C12 0.12 0.84 3.47; H13 0.07 1.91 3.64; C14 -1.01 -0.05 3.42; H15 -2.05 0.23 3.53; C16 -0.52 -1.36 3.17; H17 -1.13 -2.26 3.07; Al(s) -1.75 1.21 0.08; Al(s) 1.60 -1.13 -0.01; Co(s) -0.90 -1.12 -0.19; Co(s) 0.74 1.22 -0.15; Co(s) 2.38 -3.41 -0.14"}}, "doubts": ["Some of these results are doubtful; see the notes after them."], "notes_on_the_results": {"doubts": ["Co(EtCp)* has a moment, but r²SCAN+rVV10 would make the whole slab a magnet. So that method ran without spin, and its energy includes rev-vdW-DF2's change with spin, of -0.03 eV.", "Co(cyclo[C(CHCH3)CHCHCHCH])* has a moment, but r²SCAN+rVV10 would make the whole slab a magnet. So that method ran without spin, and its energy includes rev-vdW-DF2's change with spin, of -0.19 eV.", "Co(cyclo[C(CHCH3)CHCHCHCH])* had the program's warning on its electronic state: unconfirmed state.", "The top has a moment, but r²SCAN+rVV10 would make the whole slab a magnet. So that method ran without spin, and its energy includes rev-vdW-DF2's change with spin, of -0.04 eV.", "The top had the program's warning on its electronic state: unconfirmed state."]}, "run_times": ["a search for a fragment's poses with the learned potential PET-MAD (81 atoms): 601 s on 16 vCPUs (Intel Xeon).", "a search for a step's saddles with the learned potential PET-MAD (81 atoms): 1,596 s on 16 vCPUs (Intel Xeon).", "rev-vdW-DF2 search for a saddle and its ends in our DFT code, with the learned potential PET-MAD choosing the steps (81 atoms): 3,014 s on 16 vCPUs (Intel Xeon).", "rev-vdW-DF2 relaxation of a slab in our DFT code (64 atoms): 17 s on 16 vCPUs (AMD EPYC).", "rev-vdW-DF2 single point on a slab in our DFT code, with a search for lower electronic states, 4 runs (64 to 81 atoms): 11 to 398 s each on 16 vCPUs (AMD EPYC).", "r²SCAN+rVV10 single point on a slab in our DFT code, with a search for lower electronic states, 2 runs (64 to 81 atoms): 66 to 228 s each on 16 vCPUs (AMD EPYC, Intel Xeon).", "optB88-vdW single point on a slab in our DFT code, with a search for lower electronic states, 2 runs (64 to 81 atoms): 23 to 690 s each on 16 vCPUs (AMD EPYC).", "RPBE single point on a slab in our DFT code, with a search for lower electronic states, 2 runs (64 to 81 atoms): 18 to 1,358 s each on 16 vCPUs (AMD EPYC).", "searches for saddles and their ends with a learned potential, and not DFT (81 atoms): 19 s on one shared H100.", "rev-vdW-DF2 force constants of an adsorbate by finite differences in our DFT code, 3 runs (81 atoms): 845 to 1,961 s each on 16 vCPUs (Intel Xeon)."]}